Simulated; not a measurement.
{"formula": "MnPd4Au", "space_group": "Cmmm", "property": "magnetic moments under pressure", "method": {"name": "r²SCAN, from cells of slightly less and more volume with the shape and atoms relaxed, at 0 K", "program": "dft", "known_error": "In our tests of r²SCAN on three strongly magnetic metals, the net moment's fall with pressure was within 12% of the measured one in two of them, but three times too small in YFe₂, and in 29 crystals whose d ln m/d ln V was 1 or more, another meta-GGA found no magnetic order in half, and typically differed by a factor of two in the rest."}, "notes": ["The values leave out spin–orbit coupling.", "The remaining notes are on the crystal's structure and ground state.", "r²SCAN can give a metal moments that are too large, or that the real one lacks, and can choose the wrong order."], "structure": {"cell": {"a": 3.947, "b": 11.729, "c": 3.967}, "sites": [["Mn", "2a", 0, 0, 0], ["Pd", "4i", 0, 0.3347, 0], ["Pd", "4j", 0, 0.167, 0.5], ["Au", "2c", 0.5, 0, 0.5]], "relaxed_in": "r²SCAN", "starting_structure": "a guess, made by putting other elements into another crystal's structure, and relaxing or resizing it with learned potentials"}, "values": {"log_moment_slope_with_log_volume": 0.27, "hydrostatic_bulk_modulus_GPa": 165}, "ground_state": {"method": "r²SCAN", "program": "dft", "energy_above_hull_meV_per_atom": 4, "magnetic_order": "antiferromagnetic"}, "notes_on_the_results": {"notes": ["With 2% less and more volume (steps of 0.02 in ln V), and the shape and atoms relaxed, in the same magnetic order, the pressure changes by +3.47 and −3.11 GPa, which is a bulk modulus of 165 GPa. Each 1% of volume changes a by 0.36%, b by 0.27% and c by 0.37%.", "The integral of the spin density's size, which is 0.80 μB per atom, changes by −0.55% when squeezed and by +0.53% when stretched, so d ln m/d ln V is 0.27."]}, "run_times": {"this_property": ["r²SCAN relaxation in a fixed cell, 6 runs (12 atoms, 540 k-points, spin-polarised): from 25 s (1 step) to 42 s (3 steps) on 16 vCPUs (AMD EPYC), summing to 3.4 min."]}}